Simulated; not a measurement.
{"formula": "Y2Ni2Ag", "space_group": "P4/mbm", "property": "plasma frequency and Fermi velocity", "method": {"name": "r²SCAN", "program": "The DFT code and BoltzTraP2 26.3.1", "known_error": "In our tests on 28 metals, its plasma frequencies missed the measured ones by 13% in the median and were mostly too high, most of all in the magnets Fe and FeSn, at 1.7 and 2.6 times the measured."}, "notes": ["BoltzTraP2 interpolated the bands from 120 irreducible k-points. The sums over the Fermi surface are at 300 K, without spin–orbit coupling. The plasma frequency is Drude's, unscreened. All electrons are taken to have one mean free path λ, which isn't calculated. Correlations that make electrons heavier are left out."], "structure": {"cell": {"a": 7.256, "c": 3.651}, "sites": [["Y", "4g", 0.1786, 0.6786, 0], ["Ni", "4h", 0.3838, 0.8838, 0.5], ["Ag", "2b", 0, 0, 0.5]], "relaxed_in": "r²SCAN", "starting_structure": "a calculated one from the Open Quantum Materials Database"}, "values": {"plasma_frequency_eV": 3.41, "rms_fermi_velocity_1e5_m_per_s": 3.44, "resistivity_times_mean_free_path_1e-16_ohm_m2": 16.0, "lowest_plasma_frequency_eV": 3.36, "highest_plasma_frequency_eV": 3.51, "resistivity_times_mean_free_path_along_best_axis_1e-16_ohm_m2": 14.9, "resistivity_times_mean_free_path_along_worst_axis_1e-16_ohm_m2": 16.7}, "ground_state": {"method": "r²SCAN", "program": "dft", "energy_above_hull_meV_per_atom": 22, "magnetic_order": "none"}, "notes_on_the_results": {"notes": ["The plasma frequency is 3.36 eV in the ab plane and 3.51 along c, with a root mean square of 3.41. On their own k-mesh, these sums have 0.72 states per eV and atom at the Fermi level.", "The resistivity times λ is 16.7 × 10⁻¹⁶ Ω m² in the ab plane and 14.9 along c, with a harmonic mean of 16.0.", "The remaining notes are on the crystal's structure and ground state.", "The crystal lies 22 meV per atom above another structure of this formula, one from Alexandria in space group Cmmm."]}, "run_times": {"this_property": ["r²SCAN single point with band energies (10 atoms, 224 k-points, bands at 54 k-points): 22 s on 4 vCPUs (Intel Xeon).", "r²SCAN single point with band energies, 2 runs (10 atoms, 224 k-points): 12 s (bands at 120 k-points) and 13 s (bands at 320 k-points) on 16 vCPUs.", "BoltzTraP2, band interpolation and Boltzmann transport, 2 runs (10 atoms, 9 bands): 6 s (120 irreducible k-points) and 7 s (54 irreducible k-points) on 4 vCPUs (Intel Xeon).", "Together these used 9.0 vCPU-minutes."]}}